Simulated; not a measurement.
{"formula": "InGaTeSe", "space_group": "P3m1", "property": "relaxed structure and formation energy", "method": {"name": "r²SCAN+rVV10", "program": "dft", "known_error": "On layered crystals in our tests, it missed measured formation enthalpies by 0.08 eV per atom and volumes by 1.9% on average. Its competing phases and elements may have used any of our builds. Put on one zero, their energies agreed within 0.13 meV per atom in nine of ten, but about one magnetic run in fifty ended in another state."}, "notes": ["A learned potential took the relaxation's first steps, and DFT finished it. No distortion of lower symmetry was looked for, except any that an order of spins or orbitals brings, so the crystal may be unstable against one.", "The values with spin–orbit coupling rest on a further run, with no atom moved. All the others leave it out.", "The hull is built from a list of measured and predicted phases of these elements, in the same method. Most of those were relaxed by a learned potential and then loosely by DFT, which in a few left the potential's cell as it was.", "The formation energy is relative to fcc In, α-Ga, trigonal Te and trigonal Se.", "Our list of phases has no other structure of this formula, so none was compared."], "caution": "Some of these results are doubtful; see the notes after them.", "structure": {"cell": {"a": 4.052, "c": 8.402}, "sites": [["In", "1a", 0, 0, 0], ["Ga", "1a", 0, 0, 0.3099], ["Te", "1b", "1/3", "2/3", 0.8202], ["Se", "1c", "2/3", "1/3", 0.4328]], "relaxed_in": "r²SCAN+rVV10", "before_relaxation": {"source": "a calculated one from the Alexandria database", "space_group": "P3m1", "cell": {"a": 4.111, "c": 9.043}, "sites": [["In", "1a", 0, 0, 0], ["Ga", "1a", 0, 0, 0.2924], ["Te", "1b", "1/3", "2/3", 0.8316], ["Se", "1c", "2/3", "1/3", 0.4087]]}}, "values": {"formation_energy_eV_per_atom": -0.46, "energy_above_hull_meV_per_atom": 97, "cohesive_energy_eV_per_atom": 3.18, "band_gap_eV": 0.3, "gap_is_direct": false, "least_direct_gap_eV": 0.38, "density_g_per_cm3": 5.43, "volume_Å3_per_atom": 29.87, "magnetic_order": "none", "formation_energy_with_spin_orbit_eV_per_atom": -0.459, "band_gap_with_spin_orbit_eV": 0.23, "least_direct_gap_with_spin_orbit_eV": 0.33, "dimensions_of_bonding": 2, "is_polar": true, "nearest_neighbours_Å": {"Ga–Se": 2.56, "In–Ga": 2.6, "In–Te": 2.78}, "neighbours": {"In": "1 Ga at 2.60 Å and 3 Te at 2.78 Å [InTe₃, with angles of 93°]", "Ga": "3 Se at 2.56 Å and 1 In at 2.60 Å [GaSe₃, with angles of 105°]", "Te": "3 In at 2.78 Å", "Se": "3 Ga at 2.56 Å"}, "lowest_mixture_of_other_formulas": [{"formula": "GaSe", "space_group": "R3m", "share_of_atoms": 0.5, "formation_energy_eV_per_atom": -0.676, "structure_is_from": "the Materials Project"}, {"formula": "InTe", "space_group": "R3m", "share_of_atoms": 0.5, "formation_energy_eV_per_atom": -0.439, "structure_is_by_analogy": true}], "energy_above_that_mixture_meV_per_atom": 97}, "notes_on_the_results": {"notes": ["With a gap as narrow as this crystal's, r²SCAN+rVV10 can put the wrong valley lowest, as it does in Ge.", "Through its 3 Te, In shares corners with 6 In (In–Te–In 93°). Through its 3 Se, Ga shares corners with 6 Ga (Ga–Se–Ga 105°).", "The strongest bonds, judged by their lengths, form layers, and the shortest contact between those is Te–Se at 4.01 Å.", "No moments survive from a start with parallel spins.", "The band gap is indirect, from a point near k = (0.03, 0.05, 0.5) to A. At their nearest, the two edges' k-points lie 0.12 Å⁻¹ apart. The least direct gap lies at a point near k = (0.02, 0, 0.5). Here k is in the reciprocal axes of the conventional cell.", "Spin–orbit coupling changes the gap by at most a third, and on average narrows the direct gaps by under a third of the least one, so the bands are taken not to be inverted by it.", "In r²SCAN+rVV10, a gap as narrow as this crystal's is often half the real one, or less."]}, "run_times": {"relaxation_and_ground_state": ["The learned potential PET-MAD, first guess at the structure, which DFT may not use (4 atoms): 10 s on 4 vCPUs (Intel Xeon).", "r²SCAN+rVV10 single point, 4 runs (4 atoms): from 6 s (108 k-points, light settings) to 9 s (72 k-points, spin-polarised) on 4 vCPUs (AMD EPYC), summing to 30 s.", "r²SCAN+rVV10 relaxation, 2 runs (4 atoms): 17 s (196 k-points, 8 steps) and 20 s (405 k-points, 7 steps) on 4 vCPUs (AMD EPYC).", "r²SCAN+rVV10 single point with band energies, 4 runs (4 atoms, 243 k-points): from 8 s (bands at 15 k-points) to 13 s (bands at 140 k-points) on 4 vCPUs (AMD EPYC), summing to 39 s.", "r²SCAN+rVV10+SOC single point with band energies (4 atoms, 108 k-points, bands at 10 k-points): 12 s on 4 vCPUs (AMD EPYC).", "r²SCAN+rVV10+SOC single point with band energies (4 atoms, 108 k-points, with a search for the band edges over many further k-points): 8 s on 16 vCPUs (AMD EPYC).", "Together these used 11 vCPU-minutes."]}}